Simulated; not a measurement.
{"formula": "C2PN3Cl4", "space_group": "Cmcm", "property": "refractive index and optical absorption", "method": {"name": "r²SCAN+rVV10 by independent particles, moved to HSE06's gap, without excitons, local fields, phonons or spin–orbit coupling", "program": "dft", "known_error": "In our tests on three crystals of molecules or rare-gas atoms the refractive index was 6 to 9% too high, partly because their relaxed cells are denser than the measured ones."}, "notes": ["Local fields, which are strong in a molecule or a molecular ion, would lower the index most along its bonds, and can halve the birefringence.", "The onsets rest on HSE06's gap, which is too narrow in such crystals, and leave out excitons, which lower a real edge and so take back much of that error, or reverse it. In our two tests, that gap lay 0.3 and 0.4 eV above the measured edge of absorption.", "Coordinates of k are in the reciprocal axes of the conventional cell.", "The remaining notes are on the crystal's structure and ground state.", "In a crystal of molecules, the gap in r²SCAN+rVV10 was typically 35 to 45% narrower than by G₀W₀ in our tests."], "values": {"refractive_index_at_long_wavelengths": 1.79, "electronic_permittivity": 3.19, "refractive_index_at_589_nm": 1.82, "refractive_index_at_589_nm_by_polarisation": {"along a": 1.68, "along b": 1.92, "along c": 1.86}, "birefringence_at_long_wavelengths": 0.222, "birefringence_at_589_nm": 0.245, "abbe_number": 31, "onset_of_direct_absorption_at_1_per_μm_eV": 4.9, "onset_above_band_gap_eV": 0.1, "onset_of_direct_absorption_at_10_per_μm_eV": 4.99, "direct_absorption_at_589_nm_per_μm": 0, "efficiency_of_an_ideal_solar_cell_0.5_μm_thick_by_direct_absorption_percent": 0.0}, "structure": {"cell": {"a": 6.929, "b": 12.792, "c": 8.566}, "sites": [["C", "8f", 0, 0.2202, 0.1181], ["P", "4c", 0, 0.0486, 0.25], ["N", "4c", 0, 0.2754, 0.25], ["N", "8f", 0, 0.1195, 0.0938], ["Cl", "8f", 0, 0.298, 0.5488], ["Cl", "8g", 0.2263, 0.9547, 0.25]], "relaxed_in": "r²SCAN+rVV10", "starting_structure": "a calculated one from the Materials Project"}, "ground_state": {"method": "r²SCAN+rVV10", "program": "dft", "energy_above_hull_meV_per_atom": 161, "magnetic_order": "none"}, "notes_on_the_results": {"notes": ["Every transition is moved up by 0.86 eV, which makes the least direct gap 4.81 eV, as in HSE06. That is also its band gap, to within 0.02 eV.", "The transition across r²SCAN+rVV10's least direct gap, at the zone-boundary point k = (0, 1, 0), is forbidden or nearly so: its Kane energy 2|p|²/m is under 0.01 eV. The first transition at that point whose mean Kane energy is 1 eV or more lies 0.81 eV higher.", "Some polarisation reaches 1 per μm at 4.88 eV, and at 5.25 eV all of them do, a spread of 0.37 eV. By axis, it is first reached at 5.22 eV along a, 5.25 eV along b and 4.88 eV along c.", "Up to 12 eV, the mean ε₂, smoothed by 0.1 eV, has peaks of 3.7 at 6.3 eV, 2.2 at 7.7 eV, 2.6 at 9.1 eV and 2.3 at 9.7 eV."]}, "run_times": {"this_property": ["HSE06 single point with band energies (20 atoms, 3×3×3 k-mesh, bands at 6 k-points): 18 s on 16 vCPUs (AMD EPYC).", "r²SCAN+rVV10 single point with independent-particle optics (20 atoms, 48 k-points, 131 bands, k·p interpolation between the k-points): 81 s on 4 vCPUs (AMD EPYC).", "r²SCAN+rVV10 single point with independent-particle optics (20 atoms, 48 k-points, 1 k-point for the optics, 40 empty bands): 34 s on 4 vCPUs (AMD EPYC).", "Together these used 12 vCPU-minutes."]}}